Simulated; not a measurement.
{"formula": "RbPSe6", "space_group": "Pca2_1", "property": "relaxed structure and ground state", "method": {"name": "LAK", "program": "VASP 6.6.1", "in_general": "The crystal is relaxed with density functional theory in VASP, a plane-wave PAW code, using LAK, a meta-GGA functional, with spin. DFT starts from a learned potential's guess (PET-MAD or PET-OMat) where that lies near the starting structure, and from the starting structure too where the guess goes far. A few collinear magnetic orders are tried wherever a moment survives, and the relaxation keeps the starting symmetry unless such an order lowers it. All this is at 0 K, for perfectly ordered crystals, without zero-point energy, spin–orbit coupling, a Hubbard U or long-range dispersion forces. VASP gives the energies, forces and stresses, and our own optimiser moves the atoms and the cell, with the stress corrected for the finite cutoff."}, "values": {"volume_Å3_per_atom": 31.5, "density_g_per_cm3": 3.89, "formation_energy_eV_per_atom": -0.401, "band_gap_eV": 2.17, "least_direct_gap_eV": 2.19, "magnetic_order": "none"}, "structure": {"cell": {"a": 12.021, "b": 7.001, "c": 11.978}, "sites": [["Rb", "4a", 0.1295, 0.1864, 0], ["P", "4a", 0.1651, 0.7738, 0.3143], ["Se", "4a", 0.0835, 0.679, 0.1467], ["Se", "4a", 0.1034, 0.2556, 0.6927], ["Se", "4a", 0.1253, 0.0704, 0.3439], ["Se", "4a", 0.1305, 0.9389, 0.6211], ["Se", "4a", 0.1374, 0.5658, 0.4446], ["Se", "4a", 0.1495, 0.7397, 0.78]], "relaxed_in": "LAK", "starting_structure": "a measured one from the Crystallography Open Database", "before_relaxation": {"space_group": "Pca2_1", "cell": {"a": 11.776, "b": 6.858, "c": 11.46}, "sites": [["Rb", "4a", 0.1322, 0.19, 0], ["P", "4a", 0.166, 0.7753, 0.3067], ["Se", "4a", 0.0851, 0.679, 0.1334], ["Se", "4a", 0.103, 0.256, 0.6888], ["Se", "4a", 0.126, 0.0779, 0.3351], ["Se", "4a", 0.1291, 0.9362, 0.6114], ["Se", "4a", 0.1344, 0.5654, 0.4426], ["Se", "4a", 0.1461, 0.7378, 0.7781]]}}, "measured": ["Measured at an unlisted temperature: a = 11.776 Å, b = 6.858 Å and c = 11.460 Å (Chung et al., Inorganic Chemistry, 2004; COD 4310931). The relaxed volume is 8.9% larger. In the measured cell, the relaxed fractional coordinates put every atom within 0.09 Å of its measured place."], "notes_on_the_results": {"notes": ["Relaxed RbPSe₆: space group Pca2_1, 32 atoms in the primitive cell, 31.50 Å³ per atom, 3.89 g/cm³", "Neighbours: Rb has 12 Se at 3.55 to 4.20 Å [3 more Se at 4.69 to 4.77 Å]. P has 4 Se (2 at 2.16, 1 at 2.28 and 1 at 2.33 Å). Se1 has 1 P at 2.33 Å, 1 Se at 2.36 Å (P–Se–Se 98°) and 2 Rb at 3.91 and 4.00 Å. Se2 and Se4 have 2 Se at 2.36 to 2.40 Å (103 to 106° apart) and 2 Rb at 3.55 to 3.98 Å. Se3 has 1 P at 2.16 Å and 3 Rb (1 at 3.58, 1 at 4.01 and 1 at 4.20 Å). Se5 has 1 P at 2.16 Å and 2 Rb at 3.71 and 3.92 Å. Se6 has 1 P at 2.28 Å, 1 Se at 2.37 Å (P–Se–Se 100°) and 1 Rb at 4.10 Å. The shortest Rb–P distance is 4.19 Å.", "Formation energy: −0.401 eV per atom, from bcc Rb (space group Im-3m), black P (space group Cmce; measured enthalpies usually start from red P or else from white P, which lies higher) and trigonal Se (space group P3_121).", "Magnetism: no moments survive from a start with parallel spins.", "Band gap (LAK): 2.17 eV, indirect, from Γ to a point near k = (0.39, 0, 0). At their nearest, the two edges' k-points lie 0.20 Å⁻¹ apart. The least direct gap is 2.19 eV, at a point near k = (0.23, 0, 0). Here k is in the reciprocal axes of the conventional cell."]}, "run_times": {"this_calculation": ["The learned potential PET-MAD, first guess at the structure, which DFT may not use (32 atoms): 13 s on 4 vCPUs (AMD EPYC).", "VASP, LAK single point (32 atoms, 8 k-points, spin-polarised, light settings): 9.7 min on 4 vCPUs (AMD EPYC).", "The learned potential PET-OMat, finite-difference Hessian to precondition DFT's relaxation, 2 runs (32 atoms): 12 to 17 s each on 4 vCPUs (AMD EPYC).", "VASP, LAK relaxation, 2 runs (32 atoms): 15 min (24 k-points, 3 steps) and 33 min (8 k-points, 9 steps) on 16 vCPUs (AMD EPYC).", "VASP, LAK single point with band energies (32 atoms, 8 k-points, bands at 71 k-points): 32 min on 16 vCPUs (AMD EPYC).", "Together these used 22 vCPU-hours."]}}